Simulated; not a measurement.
{"formula": "CuAu2InO6", "space_group": "C2/c", "property": "relaxed structure and formation energy", "method": {"name": "r²SCAN+rVV10", "program": "our DFT code", "known_error": "On layered crystals in our tests, it missed measured formation enthalpies by 0.08 eV per atom and volumes by 1.9% on average. Its competing phases and elements may have used any of our builds. Put on one zero, their energies agreed within 0.13 meV per atom in nine of ten, but about one magnetic run in fifty ended in another state."}, "notes": ["A learned potential took the relaxation's first steps, and DFT finished it. No distortion of lower symmetry was looked for, except any that an order of spins or orbitals brings, so the crystal may be unstable against one.", "The values with spin–orbit coupling rest on a further run, with no atom moved. All the others leave it out. In our tests on six compounds, our DFT code and VASP differed by 0.01 eV per atom on average in the coupling's effect on the formation energy.", "The hull is built from a list of measured and predicted phases of these elements, in the same method. Most of those were relaxed by a learned potential and then loosely by DFT, which in a few left the potential's cell as it was.", "In our tests the cohesive energies of 22 transition metals missed by 0.4 eV per atom on average, and a compound carries its elements' errors in proportion.", "A label such as O1 counts that element's sites, in the structure's order.", "The formation energy is relative to fcc Cu, fcc Au, fcc In and O₂ molecules.", "Our list of phases has no other structure of this formula, so none was compared.", "r²SCAN binds monovalent Cu in oxides too weakly against divalent Cu and the metal, by about 0.1 eV for each Cu atom in our test against measurement. So it makes Cu₂O unstable against CuO and Cu, though the real one is stable.", "r²SCAN+rVV10 puts Cu's and Ag's filled d levels too high, so such a compound's gap is typically 0.8 to 1.5 eV too narrow, and can close."], "values": {"formation_energy_eV_per_atom": -0.704, "energy_above_hull_meV_per_atom": 44, "cohesive_energy_eV_per_atom": 3.85, "band_gap_eV": 0.73, "gap_is_direct": false, "least_direct_gap_eV": 0.97, "density_g_per_cm3": 8.75, "volume_Å3_per_atom": 12.68, "magnetic_order": "none", "formation_energy_with_spin_orbit_eV_per_atom": -0.721, "band_gap_with_spin_orbit_eV": 0.72, "least_direct_gap_with_spin_orbit_eV": 0.93, "dimensions_of_bonding": 2, "is_polar": false, "nearest_neighbours_Å": {"Cu–O": 1.85, "Au–O": 1.95, "In–O": 2.18}, "neighbours": {"Cu": "4 O (2 at 1.85 and 2 at 1.87 Å) [CuO₄ square, angles 85 to 95°]", "Au": "5 O (4 at 1.95 to 2.01 and 1 at 2.63 Å) [AuO₄ square, angles 82 to 100°]", "In": "8 O (6 at 2.18 to 2.32 and 2 at 2.64 Å)", "O1": "1 Cu at 1.85 Å, 1 Au at 2.01 Å (Cu–O–Au 115°) and 2 In at 2.32 and 2.64 Å", "O2": "1 Cu at 1.87 Å, 1 Au at 1.98 Å (Cu–O–Au 120°) and 1 In at 2.23 Å", "O3": "3 Au (1 at 1.95, 1 at 1.98 and 1 at 2.63 Å) and 1 In at 2.18 Å"}, "shortest_distances_of_other_pairs_Å": {"Cu–In": 3.19, "Cu–Au": 3.25, "Au–Au": 3.26, "Au–In": 3.27, "Cu–Cu": 3.84, "In–In": 3.89}, "lowest_mixture_of_other_formulas": [{"formula": "Au3InO6", "space_group": "C2/m", "share_of_atoms": 0.667, "formation_energy_eV_per_atom": -0.632, "structure_is_from": "our own calculations"}, {"formula": "Cu3O4", "space_group": "P2_1/c", "share_of_atoms": 0.233, "formation_energy_eV_per_atom": -0.712, "structure_is_by_analogy": true}, {"formula": "In2O3", "space_group": "Ia-3", "share_of_atoms": 0.083, "formation_energy_eV_per_atom": -1.909, "structure_is_from": "the Materials Project"}, {"formula": "O2", "space_group": "C2/m", "share_of_atoms": 0.017, "formation_energy_eV_per_atom": -0.068, "structure_is_from": "the Materials Project"}], "energy_above_that_mixture_meV_per_atom": 44}, "structure": {"cell": {"a": 11.459, "b": 6.509, "c": 7.006, "beta": 103.86}, "sites": [["Cu", "4e", 0, 0.1214, 0.25], ["Au", "8f", 0.247, 0.3656, 0.2444], ["In", "4e", 0, 0.6305, 0.25], ["O", "8f", 0.069, 0.3309, 0.1358], ["O", "8f", 0.079, 0.0884, 0.6492], ["O", "8f", 0.195, 0.3876, 0.8587]], "relaxed_in": "r²SCAN+rVV10", "before_relaxation": {"source": "a calculated one from the Alexandria database", "space_group": "C2/c", "cell": {"a": 11.567, "b": 6.521, "c": 7.582, "beta": 103.17}, "sites": [["Cu", "4e", 0, 0.1173, 0.25], ["Au", "8f", 0.2476, 0.3635, 0.2429], ["In", "4e", 0, 0.6228, 0.25], ["O", "8f", 0.07, 0.3293, 0.1421], ["O", "8f", 0.0777, 0.0946, 0.6526], ["O", "8f", 0.1958, 0.3913, 0.8634]]}}, "notes_on_the_results": {"notes": ["Through its 4 O, Cu shares edges with 2 In, and corners with 4 Au and 2 In. Through its 5 O, Au shares edges with 1 Au and 3 In, and corners with 2 Cu and 4 Au (Au–O–Au 112 to 117°). Through its 8 O, In shares edges with 2 Cu, 6 Au and 2 In, and corners with 2 Cu.", "The strongest bonds, judged by their lengths, form layers, and the shortest contact between those is Au–O at 2.63 Å. The longer bonds between the layers would make it count as three-dimensional if all were about 0.1 Å shorter, so calling it layered says little about how firmly the layers hold.", "No lower state came from starting with parallel or opposed spins.", "The band gap is indirect, from a point near k = (0, 0, 0.36) to the zone-boundary point k = (0.5, 0.5, −0.5). The least direct gap lies at a point near k = (0.18, 0.35, −0.27). Here k is in the reciprocal axes of the conventional cell."]}, "run_times": {"relaxation_and_ground_state": ["The learned potential PET-MAD, first guess at the structure, which DFT may not use (20 atoms): 14 s on 4 vCPUs (AMD EPYC).", "Our DFT code, r²SCAN+rVV10 single point, 3 runs (20 atoms): from 8 s (36 k-points, spin-polarised) to 15 s (6×6×6 k-mesh) on 16 vCPUs (AMD EPYC), summing to 32 s.", "Our DFT code, r²SCAN+rVV10 single point, 2 runs (20 atoms, 48 k-points): 12 s (light settings) and 14 s on 4 vCPUs (AMD EPYC).", "Our DFT code, r²SCAN+rVV10 relaxation, 3 runs (20 atoms): from 11 s (72 k-points, 2 steps) to 16 s (180 k-points, 2 steps) on 16 vCPUs (AMD EPYC), summing to 43 s.", "Our DFT code, r²SCAN+rVV10 single point with band energies, 3 runs (20 atoms, 96 k-points): from 9 s (bands at 30 k-points) to 15 s (bands at 56 k-points) on 16 vCPUs (AMD EPYC), summing to 39 s.", "Our DFT code, r²SCAN+rVV10+SOC single point with band energies (20 atoms, 48 k-points, bands at 14 k-points): 21 s on 16 vCPUs (AMD EPYC).", "Together these used 39 vCPU-minutes."]}}